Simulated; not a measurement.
{"formula": "Hf3TiN4", "space_group": "R-3m", "property": "band gap", "method": {"name": "HSE06, without phonons or spin–orbit coupling", "program": "dft", "known_error": "In our tests HSE06 closed several narrow gaps, of up to 0.3 eV, and an optical one of 0.75 eV. A zero can also be false where the real crystal has a lower symmetry."}, "notes": ["The calculation keeps the crystal's symmetry, so it could miss a gap that needs orbitals or charges to order, or atoms to pair."], "values": {"band_gap_eV": 0.0}, "structure": {"cell": {"a": 3.161, "c": 30.784}, "sites": [["Hf", "3a", 0, 0, 0], ["Hf", "6c", 0, 0, 0.2471], ["Ti", "3b", 0, 0, 0.5], ["N", "6c", 0, 0, 0.1274], ["N", "6c", 0, 0, 0.3764]], "relaxed_in": "r²SCAN", "starting_structure": "a calculated one from the Alexandria database"}, "ground_state": {"method": "r²SCAN", "program": "dft", "energy_above_hull_meV_per_atom": 43, "band_gap_eV": 0.0, "band_gap_with_spin_orbit_eV": 0.0, "magnetic_order": "none"}, "run_times": {"this_property": ["HSE06 single point with band energies (8 atoms, 196 k-points, bands at 10 k-points): 33 min on 16 vCPUs (AMD EPYC).", "HSE06 single point (8 atoms, 196 k-points): 20 min on 16 vCPUs (AMD EPYC).", "Together these used 14 vCPU-hours."]}}